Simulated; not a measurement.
{"formula": "La2NiRhZn4", "space_group": "Amm2", "property": "surface energy and work function", "of": {"face": "(0 0 1)", "terminations": ["half a plane of La, with 2 Zn at 1.02 Å and Ni at 1.51 Å beneath it as cut", "half a plane of La, with La at 1.12 Å, 2 Zn at 2.17 Å and Rh at 2.62 Å beneath it as cut"]}, "method": {"name": "r²SCAN on a slab", "program": "dft", "known_error": "In our r²SCAN tests, work functions were 0.2 eV too low on average and up to 0.7 (37 faces of 16 crystals), and five elements' mean surface energies within 21% of measurement; compounds' are untested."}, "notes": ["The slab has no spin, so any moment that Ni would take up at the face is left out.", "The surface stress is rough: in our test on one face of a metal, it went from 0.8 to 1.9 N/m with the mesh and the thickness.", "The cut leaves half of one plane on each side, and a face that ends in a whole plane can have very different values.", "The cut breaks 29.1 La–Zn (3.17 to 3.37 Å), 6.5 Zn–Zn (3.28 Å), 4.8 La–Rh (2.62 to 3.07 Å), 3.2 La–La (3.96 Å) and 3.2 La–Ni (2.64 Å) bonds per nm², for the two new faces together.", "The slab's two sides differ, so its energy and stress are their means, and any pair of numbers is in the order of the terminations.", "The slab is bare and stoichiometric. A learned potential (PET-OMat) chose its cut and starting positions, from which r²SCAN relaxed it, with its middle held. A reconstruction may have been missed, and no other thickness was tried."], "structure": {"cell": {"a": 7.584, "b": 4.081, "c": 9.837}, "sites": [["La", "2a", 0, 0, 0], ["La", "2b", 0.5, 0, 0.1142], ["Ni", "2a", 0, 0, 0.268], ["Rh", "2b", 0.5, 0, 0.8479], ["Zn", "4c", 0.1909, 0, 0.7179], ["Zn", "4c", 0.2919, 0, 0.3934]], "relaxed_in": "r²SCAN", "starting_structure": "a calculated one from the Open Quantum Materials Database", "slab": {"atoms": 48, "thickness_A": 14.8, "surface_cell": {"a": 7.58, "b": 8.16, "gamma": 90.0}}}, "values": {"mean_surface_energy_J_per_m2": 1.14, "work_function_eV": [2.85, 2.48], "mean_tensile_surface_stress_averaged_over_directions_N_per_m": 1.2, "outer_atoms_move_out_from_slab_middle_A": [{"La": -0.14}, {"La": -0.18}]}, "ground_state": {"method": "r²SCAN", "program": "dft", "energy_above_hull_meV_per_atom": 12, "magnetic_order": "none"}, "notes_on_the_results": {"notes": ["Another cut of this face gives 1.07 J/m², as the mean of its two sides."]}, "run_times": {"this_property": ["The learned potential PET-OMat, first guess at the structure, which DFT may not use (8 atoms): 9 s on 4 vCPUs (AMD EPYC).", "The learned potential PET-OMat, screening and relaxations of candidate slabs, 3 runs (at most 112 atoms): from 25 s (1 face) to 4.3 min (13 faces) on 16 vCPUs (AMD EPYC), summing to 5.3 min.", "r²SCAN relaxation in a fixed cell, 5 runs (cell with vacuum): from 45 s (24 atoms, 45 k-points, 5 steps) to 3.0 min (48 atoms, 25 k-points, 7 steps) on 16 vCPUs (Intel Xeon), summing to 8.9 min.", "r²SCAN single point, 10 runs: from 27 s (8 atoms, 1,764 k-points) to 2.6 min (48 atoms, 56 k-points, cell with vacuum) on 16 vCPUs (Intel Xeon), summing to 14 min.", "Together these used 7.5 vCPU-hours.", "These runs were for 5 cuts of its faces together."]}}